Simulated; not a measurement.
{"formula": "Zr5C4O", "space_group": "R-3m", "property": "surface energy and work function", "of": {"face": "(1 0 -1 1)", "terminations": ["Zr, with O at 0.29 Å and C at 0.87 Å beneath it as cut", "Zr, with C at 0.87 Å beneath it as cut"]}, "method": {"name": "r²SCAN on a slab", "program": "dft", "known_error": "In our r²SCAN tests, work functions were 0.2 eV too low on average and up to 0.7 (37 faces of 16 crystals), and five elements' mean surface energies within 21% of measurement; compounds' are untested."}, "notes": ["The surface stress is rough: in our test on one face of a metal, it went from 0.8 to 1.9 N/m with the mesh and the thickness.", "The cut isn't flat, but goes round some atoms.", "The cut breaks 22.2 Zr–C (2.25 to 2.42 Å) and 6.7 Zr–O (2.40 Å) bonds per nm², for the two new faces together.", "The slab's two sides differ, so its energy and stress are their means, and any pair of numbers is in the order of the terminations.", "The slab is bare and stoichiometric. A learned potential (PET-OMat) chose its cut and starting positions, from which r²SCAN relaxed it, with its middle held. A reconstruction may have been missed, and no other thickness was tried."], "values": {"mean_surface_energy_J_per_m2": 2.89, "work_function_eV": [3.68, 3.91], "mean_tensile_surface_stress_averaged_over_directions_N_per_m": -0.5, "outer_atoms_move_out_from_slab_middle_A": [{"Zr": -0.2}, {"Zr": -0.2}]}, "structure": {"cell": {"a": 3.325, "c": 40.561}, "sites": [["Zr", "3a", 0, 0, 0], ["Zr", "6c", 0, 0, 0.2023], ["Zr", "6c", 0, 0, 0.3993], ["C", "6c", 0, 0, 0.1021], ["C", "6c", 0, 0, 0.2996], ["O", "3b", 0, 0, 0.5]], "relaxed_in": "r²SCAN", "starting_structure": "a calculated one, made by putting other elements into a structure from the Materials Project or the Crystallography Open Database and relaxing it with the learned potential PET-OMat", "slab": {"atoms": 40, "thickness_A": 11.5, "surface_cell": {"a": 3.33, "b": 13.66, "gamma": 97.0}}}, "ground_state": {"method": "r²SCAN", "program": "dft", "energy_above_hull_meV_per_atom": 49, "magnetic_order": "none"}, "notes_on_the_results": {"notes": ["Another cut of this face gives 2.87 J/m², as the mean of its two sides.", "The remaining notes are on the crystal's structure and ground state.", "Another structure of this formula, one from Alexandria in space group Immm, lies 36 meV per atom below the crystal."]}, "run_times": {"this_property": ["The learned potential PET-OMat, first guess at the structure, which DFT may not use (10 atoms): 14 s on 4 vCPUs (AMD EPYC).", "The learned potential PET-OMat, screening and relaxations of candidate slabs, 3 runs (at most 112 atoms): from 29 s (1 face) to 1.7 min (14 faces) on 16 vCPUs, summing to 3.3 min.", "r²SCAN relaxation in a fixed cell, 2 runs (cell with vacuum, 5 steps): 15 s (10 atoms, 121 k-points) and 41 s (20 atoms, 77 k-points) on 4 vCPUs (Intel Xeon 6975P-C).", "r²SCAN single point, 4 runs: from 22 s (10 atoms, 289 k-points, cell with vacuum) to 5.2 min (20 atoms, 850 k-points) on 4 vCPUs (Intel Xeon), summing to 7.8 min.", "r²SCAN relaxation in a fixed cell, 3 runs (cell with vacuum): from 69 s (40 atoms, 33 k-points, 7 steps) to 4.2 min (80 atoms, 18 k-points, 7 steps) on 16 vCPUs, summing to 6.6 min.", "r²SCAN single point, 6 runs: from 35 s (10 atoms, 1,564 k-points) to 1.7 min (80 atoms, 36 k-points, cell with vacuum) on 16 vCPUs, summing to 7.2 min.", "Together these used 5.2 vCPU-hours.", "These runs were for 5 cuts of its faces together."]}}